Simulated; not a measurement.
{"formula": "In2GeSe", "space_group": "I-42d", "property": "point defect", "of": {"defect": "Ge on Se's site"}, "method": {"name": "r²SCAN+rVV10 supercell at one k-point, searched from several starting structures in PBEsol, corrected for its size, and set against HSE06's band edges", "program": "VASP 6.6.1, with our DFT code for the band edges and the permittivity, and pydefect 0.10.1 for the correction", "known_error": "This sort of defect wasn't checked systematically, but donors' levels deeper than 0.1 eV were 0.4 eV from measured ones on average, and anion vacancies' 0.6 eV; formation energies were 0.5 eV off for Schottky and Frenkel pairs, nearly all in halides, and a like calculation of neutral oxygen vacancies was 0.8 eV off."}, "notes": ["Each charge's spin was chosen at a k-point that splits degenerate levels, and in PBEsol unless another came close there, so a higher one may be the true one. Only the nearest neighbours are listed, so longer bonds may be left out."], "caution": "Some of these results are doubtful; see the notes after them.", "structure": {"cell": {"a": 6.122, "c": 12.458}, "sites": [["In", "8d", 0.2283, 0.25, 0.125], ["Ge", "4a", 0, 0, 0], ["Se", "4b", 0, 0, 0.5]], "relaxed_in": "r²SCAN+rVV10", "starting_structure": "a calculated one from the Alexandria database"}, "values": {"host_band_gap_eV": 0.49, "stable_charges": [0, -1], "transition_levels": [{"charges": "0/-1", "above_valence_band_eV": 0.29, "below_conduction_band_eV": 0.19}], "formation_energy_with_fermi_level_at_valence_band_top_eV": {"0": 1.48, "-1": 1.77}, "formation_energy_with_fermi_level_in_mid_gap_eV": 1.48, "growth_for_these_energies": {"favours_the_defect": "most", "chemical_potentials_from_elements_at_0_K_eV": {"Ge": 0.0, "Se": -1.31}, "in_equilibrium_with": ["the phases into which the crystal would decompose, in its place", "elemental Ge", "elemental In", "solid InSe from the Materials Project"]}, "unpaired_electrons": {"0": null, "-1": 1}}, "ground_state": {"method": "r²SCAN+rVV10", "program": "our DFT code", "energy_above_hull_meV_per_atom": 15, "magnetic_order": "none"}, "notes_on_the_results": {"notes": ["Charges from +2 to −2 were calculated, in a supercell of 48 atoms whose images lie 11.5 Å apart. There, at one mean-value k-point, away from Γ, VASP relaxed 17 defect structures with PBEsol, and then, with r²SCAN+rVV10, the best at each charge that the defect held. A relaxation stops, often at its first step in the second functional, once it is predicted to gain under 4 meV more in the first or 8 meV in the second, and that gain is counted. One that runs out of steps may have up to 50 meV left. The size correction (after Kumagai and Oba) uses a static permittivity of 15.5 to 17.1 by axis, from our DFT code's perturbation theory with r²SCAN. That functional gives this crystal a direct gap of only 0.24 eV, so the permittivity is a rough one, from a coarse k-mesh that avoids the points of high symmetry.", "Aligned by the mean electrostatic potential, HSE06's valence-band top lies 0.12 eV below r²SCAN+rVV10's, and its conduction-band bottom 0.15 eV above r²SCAN+rVV10's, whose gap is 0.21 eV with the supercell's settings. Unless it is said below, a deep level stays put while those edges move, so its depth changes by that edge's shift.", "At a charge of 0 and −1 the hole has a wide orbital made of the band's own states, so that hole's energy is counted from the valence-band top, and moves with it from r²SCAN to HSE06.", "At a charge of −1, with one unpaired electron and 45% of the atoms' spin on three Ge, it has 4 In at 2.60 to 2.64 Å, where Se had 4 In at 2.74 Å. At a charge of 0, it has 4 In at 2.61 to 2.72 Å, where Se had 4 In at 2.74 Å.", "These energies put the crystal 15 meV per atom above its competing phases of other formulas, which is within the functional's error, so it is taken as level with them, which narrows the chemical potentials' range or fixes them.", "The following capture's numbers are only for information, and aren't settled, since a carrier has a wide orbital, which so small a cell confines. At a charge of −1 the defect can capture a hole from the valence-band top, which frees 0.29 eV. The atoms then move, by 3.4 amu^½ Å in mass-weighted distance, and give 0.10 eV to phonons, so the emission peaks at 0.20 eV. Of that relaxation, 0.03 eV is the correction for the cell's size, mostly for the ions' polarisation beyond it. The motion and its forces are only those within the cell. They relax too little within the cell for the phonons' energy to be told from noise, but by a classical estimate the band is 0.17 eV wide at half its height at 300 K. As it came, that energy is 17 meV, for a Huang–Rhys factor of 5.8, which is only for information. The two states' parabolas cross 0.10 eV up, which is the classical barrier to capture without light. Any error in HSE06's gap passes into these energies.", "The spin isn't settled, since with two unpaired electrons the charge of 0 lies only about 0.09 eV higher than with none.", "With the Fermi level at the valence-band top, the formation energy is 1.68 eV at a charge of +2, 1.48 eV at +1 and 2.35 eV at −2. By these runs those charges are never stable, and in a larger cell the defect may not keep them.", "The remaining notes are on the crystal's structure and ground state.", "In r²SCAN+rVV10, a gap as narrow as this crystal's is often half the real one, or less."]}, "run_times": {"this_property": ["Our DFT code, r²SCAN single point, 2 runs (8 atoms): 6 s (36 k-points) and 12 s (200 k-points) on 4 vCPUs (AMD EPYC).", "Our DFT code, r²SCAN single point with band energies, 4 runs (8 atoms): from 7 s (75 k-points, bands at 4 k-points) to 19 s (5×5×5 k-mesh, bands at 70 k-points) on 4 vCPUs, summing to 47 s.", "Our DFT code, HSE06 single point with band energies, 2 runs (8 atoms, 75 k-points): 56 s (bands at 1 k-point) and 68 s (bands at 3 k-points) on 16 vCPUs (AMD EPYC).", "Our DFT code, r²SCAN DFPT permittivity and Born charges with their ground state (8 atoms, 32 k-points): 7.5 min on 4 vCPUs (Intel Xeon 6975P-C).", "Our DFT code, r²SCAN DFPT Γ-point phonons with their ground state (8 atoms, 32 k-points): 12 min on 4 vCPUs (Intel Xeon 6975P-C).", "pydefect, finite-size charge corrections, 18 runs: 2 to 4 s each on 4 vCPUs, summing to 45 s.", "Its runs, timed or not, include those on the perfect crystal, and any on an element, but not those behind its hull of competing phases."]}}